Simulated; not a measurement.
{"formula": "V2Te3", "space_group": "P2_1/m", "property": "plasma frequency and Fermi velocity", "method": {"name": "r²SCAN", "program": "The DFT code and BoltzTraP2 26.3.1", "known_error": "In our tests on 28 metals, its plasma frequencies missed the measured ones by 13% in the median and were mostly too high, most of all in the magnets Fe and FeSn, at 1.7 and 2.6 times the measured."}, "notes": ["BoltzTraP2 interpolated the bands from 604 irreducible k-points. The sums over the Fermi surface are at 300 K, without spin–orbit coupling. The plasma frequency is Drude's, unscreened. All electrons are taken to have one mean free path λ, which isn't calculated. Correlations that make electrons heavier are left out.", "These are the figures of the magnetic order that is given, and can change much with that order.", "The remaining notes are on the crystal's structure and ground state.", "r²SCAN can give a metal moments that are too large, or that the real one lacks, and can choose the wrong order.", "r²SCAN's large moments on V made several metals' volumes over 5% too large in our tests."], "caution": "Some of these results are doubtful; see the notes after them.", "structure": {"cell": {"a": 6.883, "b": 3.961, "c": 9.502, "beta": 104.17}, "sites": [["V", "2e", 0.1137, 0.25, 0.1456], ["V", "2e", 0.2923, 0.25, 0.5012], ["Te", "2e", 0.5238, 0.25, 0.3151], ["Te", "2e", 0.7402, 0.25, 0.9975], ["Te", "2e", 0.9678, 0.25, 0.6551]], "relaxed_in": "r²SCAN", "starting_structure": "a calculated one from the Alexandria database"}, "values": {"plasma_frequency_eV": 0.74, "rms_fermi_velocity_1e5_m_per_s": 1.81, "resistivity_times_mean_free_path_1e-16_ohm_m2": 251, "lowest_plasma_frequency_eV": 0.66, "highest_plasma_frequency_eV": 0.86, "resistivity_times_mean_free_path_along_best_axis_1e-16_ohm_m2": 219, "resistivity_times_mean_free_path_along_worst_axis_1e-16_ohm_m2": 310, "spin_polarisation_of_current_percent": 71}, "ground_state": {"method": "r²SCAN", "program": "dft", "energy_above_hull_meV_per_atom": 28, "magnetic_order": "ferrimagnetic", "kind_of_order_is_decided_in_this_method": false}, "notes_on_the_results": {"notes": ["The plasma frequency is 0.86 eV at 4° from [10−1], 0.68 along b and 0.66 at 14° from [101], with a root mean square of 0.74.", "The resistivity times λ is 219 × 10⁻¹⁶ Ω m² along b, 239 at 10° from a and 310 at 10° from the normal to the ab plane, with a harmonic mean of 251.", "The mean plasma frequency is 0.68 eV for the spin of the positive moments and 0.28 eV for the spin of the negative moments, which add in squares. In these sums the two spins have 0.14 and 0.02 states per eV and atom, with root-mean-square velocities of 1.80 and 1.92 × 10⁵ m/s. With one relaxation time, the current's spin polarisation is 71%, in favour of the spin of the positive moments.", "In this method it has few carriers, whose number rests on a slight overlap of the bands, so these figures are only rough.", "The remaining notes are on the crystal's structure and ground state.", "Another structure of this formula, one built by analogy in space group P-1, lies 24 meV per atom below the crystal.", "Its opposed V moments are equal, as in an antiferromagnet, and it counts as ferrimagnetic only because no symmetry relates their sites."]}, "run_times": {"this_property": ["r²SCAN single point with band energies, 5 runs (10 atoms, 360 k-points, spin-polarised): from 28 s (bands at 88 k-points) to 56 s (bands at 604 k-points) on 16 vCPUs, summing to 3.3 min.", "BoltzTraP2, band interpolation and Boltzmann transport, 3 runs (10 atoms, 7 bands): from 4 s (88 irreducible k-points) to 5 s (604 irreducible k-points) on 4 vCPUs (AMD EPYC), summing to 13 s.", "Together these used 54 vCPU-minutes."]}}